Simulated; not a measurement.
{"formula": "ZrIrPdIn", "space_group": "F-43m", "property": "relaxed structure and formation energy", "method": {"name": "r²SCAN", "program": "dft", "known_error": "On alloys and other crystals with few anions or none in our tests, it missed measured formation enthalpies by 0.05 eV per atom and volumes by 1.5% on average. Its competing phases and elements may have used any of our builds. Put on one zero, their energies agreed within 0.13 meV per atom in nine of ten, but about one magnetic run in fifty ended in another state."}, "notes": ["A learned potential took the relaxation's first steps, and DFT finished it. No distortion of lower symmetry was looked for, except any that an order of spins or orbitals brings, so the crystal may be unstable against one.", "The values with spin–orbit coupling rest on a further run, with no atom moved. All the others leave it out.", "The hull is built from a list of measured and predicted phases of these elements, in the same method. Most of those were relaxed by a learned potential and then loosely by DFT, which in a few left the potential's cell as it was.", "In our tests the cohesive energies of 22 transition metals missed by 0.4 eV per atom on average, and a compound carries its elements' errors in proportion.", "The states at the Fermi level are averaged over about 0.1 eV.", "Our list of phases has no other structure of this formula, so none was compared."], "values": {"formation_energy_eV_per_atom": -0.725, "energy_above_hull_meV_per_atom": 51, "cohesive_energy_eV_per_atom": 5.55, "band_gap_eV": 0.0, "states_at_fermi_level_per_eV_per_atom": 0.56, "unenhanced_sommerfeld_coefficient_mJ_per_K2_per_mol_of_atoms": 1.33, "density_g_per_cm3": 11.96, "volume_Å3_per_atom": 17.52, "magnetic_order": "none", "formation_energy_with_spin_orbit_eV_per_atom": -0.715, "band_gap_with_spin_orbit_eV": 0.0, "states_at_fermi_level_with_spin_orbit_per_eV_per_atom": 0.57, "dimensions_of_bonding": 3, "is_polar": false, "nearest_neighbours_Å": {"Ir–In": 2.83, "Zr–Ir": 2.83, "Zr–Pd": 2.83}, "neighbours": {"Zr": "4 Pd at 2.83 Å, 4 Ir at 2.83 Å and 6 In at 3.27 Å", "Ir": "4 Zr at 2.83 Å, 4 In at 2.83 Å and 6 Pd at 3.27 Å", "Pd": "4 Zr at 2.83 Å, 4 In at 2.83 Å and 6 Ir at 3.27 Å", "In": "4 Ir at 2.83 Å, 4 Pd at 2.83 Å and 6 Zr at 3.27 Å"}, "lowest_mixture_of_other_formulas": [{"formula": "Pd2In3", "space_group": "P-3m1", "share_of_atoms": 0.417, "formation_energy_eV_per_atom": -0.556, "structure_is_from": "the Materials Project"}, {"formula": "ZrIr", "space_group": "Cmcm", "share_of_atoms": 0.389, "formation_energy_eV_per_atom": -0.972, "structure_is_from": "the Materials Project"}, {"formula": "ZrPd3", "space_group": "P6_3/mmc", "share_of_atoms": 0.111, "formation_energy_eV_per_atom": -0.847, "structure_is_from": "the Materials Project"}, {"formula": "ZrIr2", "space_group": "I4_1/amd", "share_of_atoms": 0.083, "formation_energy_eV_per_atom": -0.863, "structure_is_from": "Alexandria"}], "energy_above_that_mixture_meV_per_atom": 51}, "structure": {"cell": {"a": 6.545}, "sites": [["Zr", "4a", 0, 0, 0], ["Ir", "4c", 0.25, 0.25, 0.25], ["Pd", "4d", 0.75, 0.75, 0.75], ["In", "4b", 0.5, 0.5, 0.5]], "relaxed_in": "r²SCAN", "before_relaxation": {"source": "a calculated one from the Alexandria database", "space_group": "F-43m", "cell": {"a": 6.592}, "sites": [["Zr", "4a", 0, 0, 0], ["Ir", "4c", 0.25, 0.25, 0.25], ["Pd", "4d", 0.75, 0.75, 0.75], ["In", "4b", 0.5, 0.5, 0.5]]}}, "notes_on_the_results": {"notes": ["The formation energy is relative to ω-Zr (lower in r²SCAN than its usual form), fcc Ir, fcc Pd (ferromagnetic in r²SCAN, unlike the real metal; the moments lower that metal by about 10 meV per Pd atom) and tetragonal In.", "No lower state came from starting with parallel or opposed spins."]}, "run_times": {"relaxation_and_ground_state": ["The learned potential PET-MAD, first guess at the structure, which DFT may not use (4 atoms): 15 s on 4 vCPUs (AMD EPYC).", "r²SCAN single point, 8 runs: from 4 s (4 atoms, 432 k-points, light settings) to 18 s (8 atoms, 216 k-points, spin-polarised, light settings) on 4 vCPUs (Intel Xeon), summing to 64 s.", "r²SCAN relaxation, 2 runs (4 atoms): 5 s (8×8×8 k-mesh, 3 steps) and 13 s (14×14×14 k-mesh, 4 steps) on 4 vCPUs (Intel Xeon).", "r²SCAN single point with band energies (4 atoms, 9×9×9 k-mesh, bands at 108 k-points): 11 s on 4 vCPUs (Intel Xeon).", "r²SCAN single point with density of states (4 atoms, 2,000 k-points): 28 s on 4 vCPUs (Intel Xeon).", "r²SCAN+SOC single point with density of states (4 atoms, 2,000 k-points): 23 s on 16 vCPUs (Intel Xeon).", "Together these used 15 vCPU-minutes."]}}